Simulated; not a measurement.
{"material": "amorphous Co₄₁B₂₄Ta₂₀Fe₁₅", "nominal_atomic_percent": {"B": 24.0, "Co": 41.0, "Fe": 15.0, "Ta": 20.0}, "how_its_cells_were_made": "The learned potential PET-OMat-S 1.0 cooled 4 melts of about 100 atoms (starting temperature 3700 to 4300 K) at 100 to 120 K/ps, with its pressure corrected to DFT's, to 45% of their starting temperature, and then to 300 K in a few ps. VASP, in r²SCAN at one k-point, with collinear spin from a ferromagnetic start, then relaxed each glass's atoms and volume at 0 K. So fast a quench leaves more disorder than a real glass has, and the composition may really crystallise or unmix.", "cell": "Number 3 of 4. One cell's values scatter about the glass's.", "atoms_in_the_cell": {"B": 24, "Co": 40, "Fe": 15, "Ta": 20}, "structure": {"method": "A learned potential's quench, relaxed in r²SCAN by VASP.", "cubic_cell_side_angstrom": 10.276, "positions_angstrom": {"B": [[1.45, 7.39, 9.9], [6.91, 4.83, 1.35], [4.11, 4.0, 1.13], [5.51, 1.03, 0.37], [8.74, 3.68, 4.0], [9.82, 7.7, 3.69], [6.27, 0.37, 4.3], [6.8, 8.81, 7.8], [0.23, 9.31, 0.51], [9.08, 9.25, 9.63], [5.16, 7.49, 2.81], [5.09, 4.67, 6.87], [7.37, 2.54, 8.05], [0.88, 3.55, 8.7], [3.07, 7.64, 5.2], [2.98, 1.33, 3.33], [0.35, 8.87, 6.54], [7.09, 3.85, 10.09], [10.26, 3.94, 4.92], [0.99, 0.62, 0.64], [6.5, 6.24, 8.98], [4.63, 3.89, 5.19], [2.28, 1.53, 6.34], [5.8, 0.87, 5.87]], "Co": [[6.47, 0.63, 7.83], [0.63, 9.07, 8.61], [6.4, 5.09, 5.42], [0.82, 5.1, 6.35], [6.28, 9.06, 3.17], [9.82, 7.41, 10.21], [6.8, 9.24, 5.75], [0.59, 2.58, 0.3], [7.28, 1.86, 9.97], [0.12, 4.1, 2.87], [6.56, 6.9, 1.56], [5.45, 5.15, 0.07], [7.93, 7.59, 8.9], [7.45, 4.85, 3.13], [7.05, 9.75, 9.82], [6.73, 4.57, 8.13], [3.24, 7.53, 3.12], [9.32, 9.37, 5.06], [0.07, 9.82, 2.91], [2.25, 9.44, 0.2], [4.37, 0.02, 9.27], [9.24, 5.63, 4.58], [4.34, 5.83, 8.31], [8.97, 3.66, 9.12], [8.65, 9.53, 7.56], [6.94, 0.67, 1.72], [9.22, 6.25, 2.17], [1.92, 5.58, 8.76], [2.26, 4.13, 1.97], [8.09, 5.63, 10.22], [1.61, 0.73, 4.66], [6.46, 6.86, 6.97], [2.31, 9.64, 6.74], [3.18, 7.99, 9.03], [9.79, 5.74, 8.37], [4.91, 0.86, 2.74], [9.22, 0.63, 0.9], [0.22, 0.56, 6.63], [1.33, 8.56, 4.63], [5.89, 2.82, 6.58]], "Fe": [[8.05, 1.22, 6.12], [1.06, 7.73, 1.89], [3.61, 5.69, 5.68], [8.21, 0.38, 3.54], [2.73, 3.79, 9.87], [4.08, 3.05, 3.03], [5.08, 7.37, 4.88], [0.92, 1.78, 2.52], [0.47, 2.76, 6.73], [5.51, 7.86, 9.42], [9.69, 1.93, 4.47], [4.16, 0.98, 7.16], [5.89, 2.95, 1.49], [4.11, 1.88, 5.06], [2.4, 9.8, 2.48]], "Ta": [[0.45, 5.13, 0.43], [9.41, 1.29, 8.81], [1.35, 6.1, 4.06], [2.13, 3.31, 4.56], [9.09, 7.16, 6.51], [3.23, 1.65, 0.96], [8.43, 8.62, 1.65], [1.79, 7.18, 7.04], [3.31, 6.37, 0.78], [3.98, 9.69, 4.57], [6.58, 2.66, 4.1], [8.47, 3.92, 6.44], [2.07, 1.22, 8.66], [4.98, 5.25, 3.11], [4.59, 8.6, 7.11], [7.45, 7.2, 4.11], [5.03, 2.79, 9.11], [4.76, 9.15, 1.19], [2.98, 3.62, 7.23], [8.59, 2.99, 1.57]]}}, "density": {"method": "The volume that VASP's r²SCAN gave after the learned potential's quench.", "known_error": "Against 31 measured amorphous metals it was 3% high on average, and its root-mean-square error in a change was 9%.", "g_per_cm3": 10.8}}